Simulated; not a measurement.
{"formula": "Mn2Zr3Se8", "space_group": "C2/m", "property": "band gap and magnetic moments under pressure", "method": {"name": "r²SCAN+rVV10, from cells of slightly less and more volume with the shape and atoms relaxed, at 0 K", "program": "dft", "known_error": "In our tests of r²SCAN on nine mostly stiff crystals without moments, the gap's dE/d ln V was on average 1.0 eV from the measured one and its dE/dP 7 meV per GPa, though a soft crystal's error per GPa can be many times that, and those tests say nothing of a magnet's slopes."}, "notes": ["The remaining notes are on the crystal's structure and ground state.", "Without a U, the gap in r²SCAN+rVV10 of a compound with moments on an open d shell can be several times too narrow.", "r²SCAN+rVV10 can choose the wrong magnetic order, or give one to a crystal that really has none."], "caution": "The crystal's structure or ground state is in some doubt; see the notes after the results.", "values": {"gap_slope_with_pressure_meV_per_GPa": -98.8, "gap_slope_with_log_volume_eV": 4.27, "least_direct_gap_slope_with_log_volume_eV": 3.69, "log_moment_slope_with_log_volume": 0.13, "hydrostatic_bulk_modulus_GPa": 43.2}, "structure": {"cell": {"a": 13.296, "b": 7.658, "c": 6.62, "beta": 110.38}, "sites": [["Mn", "4i", 0.2524, 0, 0.4919], ["Zr", "2a", 0, 0, 0], ["Zr", "4h", 0, 0.2607, 0.5], ["Se", "4i", 0.1245, 0, 0.7567], ["Se", "4i", 0.3741, 0, 0.2542], ["Se", "8j", 0.125, 0.2455, 0.2543]], "relaxed_in": "r²SCAN+rVV10", "starting_structure": "a calculated one from the Alexandria database"}, "ground_state": {"method": "r²SCAN+rVV10", "program": "dft", "energy_above_hull_meV_per_atom": 51, "band_gap_eV": 0.6, "magnetic_order": "antiferromagnetic"}, "notes_on_the_results": {"notes": ["With 2% less and more volume (steps of 0.02 in ln V), and the shape and atoms relaxed, in the same magnetic order, the pressure changes by +0.90 and −0.83 GPa, which is a bulk modulus of 43.2 GPa. Each 1% of volume changes a by 0.41%, b by 0.26% and c by 0.37%, and the angles too.", "The r²SCAN+rVV10 gap changes by −87 meV when squeezed and by +84 meV when stretched, so dE/d ln V is 4.27 eV and dE/dP is −98.8 meV per GPa.", "The least direct gap changes by −75 meV when squeezed and by +72 meV when stretched, so its dE/d ln V is 3.69 eV and its dE/dP is −85.3 meV per GPa.", "The integral of the spin density's size, which is 0.74 μB per atom, changes by −0.27% when squeezed and by +0.26% when stretched, so d ln m/d ln V is 0.13.", "The remaining notes are on the crystal's structure and ground state.", "The crystal's relaxation moved far from the starting structure."]}, "run_times": {"this_property": ["r²SCAN+rVV10 relaxation in a fixed cell, 7 runs (26 atoms, 60 k-points, spin-polarised): from 55 s (1 step) to 3.0 min (6 steps) on 16 vCPUs (Intel Xeon), summing to 14 min.", "r²SCAN+rVV10 single point with band energies, 3 runs (26 atoms, 60 k-points, bands at 14 k-points, spin-polarised): 34 to 61 s each on 16 vCPUs (Intel Xeon), summing to 2.2 min.", "Together these used 4.3 vCPU-hours."]}}